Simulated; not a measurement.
{"formula": "PtAu2Sn8", "space_group": "C2/m", "property": "optical response and colour of a metal", "method": {"name": "r²SCAN", "program": "dft", "known_error": "In our tests on 21 metals, its reflectance near 633 nm missed the measured one by 4 percentage points in the median, but by 19 to 28 in copper, TiN and AuAl₂, and in an earlier test by 38 in VN."}, "notes": ["The spectrum is that of independent particles, without local fields or spin–orbit coupling. The free electrons' damping isn't calculated, but taken as 0.1 eV. The transitions between bands are smeared by 0.1 eV, and their lifetimes, which would smooth peaks and dips, are left out.", "A reflectance is a flat surface's at normal incidence, and the colour is that of its mirror reflection in daylight. They and ε are means over polarisations. The film is free-standing and has that mean ε, and the sunlight is AM1.5G. The sphere is far smaller than the wavelength, and a value for a range is a mean over photon energy.", "The lowest plasmon is taken as the first energy at which ε₁ rises through zero with an ε₂ under 2, or under 5 if that zero is sharp. The strongest peak of energy loss can lie far higher. Over 8 eV ε₁ often grazes zero, so the plasmon can be many eV wide, and another zero could have counted. Its energy hasn't been tested against measurement.", "The remaining notes are on the crystal's structure and ground state.", "r²SCAN puts grey tin, the reference for Sn, about 0.1 eV per atom too far below white tin, the metal (against the real difference in Mehl et al., arXiv:2010.07168). So a metal's formation energy can be about 0.1 eV too high for each Sn atom, as our fit to measured intermetallics also finds, with a wide scatter. That changes its energy above the hull only where elemental Sn is a competing phase."], "values": {"unscreened_plasma_energy_of_free_electrons_eV": 5.45, "least_unscreened_plasma_energy_over_polarisations_eV": 4.86, "polarisation_of_plasmon_and_onset": "in the direction in which the crystal conducts best", "lowest_plasmon_eV": 12.66, "interband_onset_eV": null, "reflectance_percent": {"450 nm": 76, "550 nm": 76, "633 nm": 77, "650 nm": 77}, "permittivity_at_633_nm": {"ε1": -25, "ε2": 28}, "interband_ε2": {"0.5 eV": 120, "0.75 eV": 82, "1 eV": 68, "1.25 eV": 57, "1.5 eV": 46, "2 eV": 26, "3 eV": 10, "5 eV": 3.5}, "plasmonic_quality_−ε1/ε2_at_633_nm": 0.91, "colour_CIELAB": {"L*": 90, "a*": 1, "b*": 0, "C*": 1}, "sunlight_absorbed_by_an_opaque_piece_percent": 23, "daylight_through_a_10_nm_film_percent": 14, "width_of_hyperbolic_range_eV": 0.0, "absorption_of_a_small_sphere_in_water_um2_per_um3": {"400 to 700 nm": 9.0, "700 to 1350 nm": 2.3}, "mean_interband_ε2_from_800_to_2500_nm": 71}, "structure": {"cell": {"a": 26.31, "b": 3.731, "c": 5.669, "beta": 94.86}, "sites": [["Pt", "2a", 0, 0, 0], ["Au", "4i", 0.3694, 0, 0.4443], ["Sn", "4i", 0.0931, 0, 0.2245], ["Sn", "4i", 0.1736, 0, 0.8839], ["Sn", "4i", 0.2786, 0, 0.6805], ["Sn", "4i", 0.4658, 0, 0.2844]], "relaxed_in": "r²SCAN", "starting_structure": "a calculated one from the Alexandria database"}, "ground_state": {"method": "r²SCAN", "program": "dft", "energy_above_hull_meV_per_atom": 62, "magnetic_order": "none"}, "notes_on_the_results": {"notes": ["The free electrons' plasma energy is 5.45 eV (6.0 along b, 5.4 at 16° from c and 4.9 at 21° from a). The plasmon is given for light polarised in the direction in which the crystal conducts best. With the transitions between bands, the lowest plasmon lies at 12.66 eV, where that polarisation's ε₁ rises through zero and ε₂, with the free electrons' part, is 0.91.", "For light polarised in the direction in which the crystal conducts best, the ε₂ of the transitions between bands is already over 1 at 0.3 eV, the lowest energy that is looked at, so no onset is given. A clear window, in which it stays under 1 just above the plasmon, is looked for only where the plasmon lies under 5 eV.", "At 633 nm, depending on the polarisation, the reflectance runs from 75 to 79%, a contrast of 4 points.", "The absorption of a small sphere of it in water has no strong, clear peak between 0.5 and 5 eV, but rises to 146 μm² per μm³ by 5 eV. The sphere's plasmon needs ε₁ near −3.5 and a small ε₂."]}, "run_times": {"this_property": ["r²SCAN single point with independent-particle optics (11 atoms, 288 k-points, 144-point k-mesh for the optics, 169 bands, k·p interpolation between the k-points): 98 s on 16 vCPUs (Intel Xeon)."]}}